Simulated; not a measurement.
{"formula": "KNa2GdBr6", "space_group": "R3", "property": "Bader charges", "method": {"name": "r²SCAN+rVV10, with Bader's analysis of the density", "program": "our DFT code", "known_error": "In our tests on over 100 crystals, our DFT code's and VASP's mean charges of an element differed by 0.01 e in the median, and by about 0.3 e at most, in perchlorates, where our DFT code's match a calculation with all the electrons."}, "notes": ["A Bader charge is not an oxidation state: in a salt it's usually smaller, and in an alloy it also counts how the atoms share the space.", "Our own script averages the atoms' charges, and gives any maximum of the density on a bond between two like atoms of a non-metal or metalloid to those atoms.", "The remaining notes are on the crystal's structure and ground state.", "The gap of a halide in r²SCAN+rVV10 is typically 25 to 35% too narrow, by our tests.", "r²SCAN+rVV10 can choose the wrong magnetic order, or give one to a crystal that really has none."], "caution": "The crystal's structure or ground state is in some doubt; see the notes after the results.", "structure": {"cell": {"a": 7.505, "c": 19.925}, "sites": [["K", "3a", 0, 0, 0], ["Na", "3a", 0, 0, 0.279], ["Na", "3a", 0, 0, 0.48], ["Gd", "3a", 0, 0, 0.791], ["Br", "9b", 0.0065, 0.4078, 0.0453], ["Br", "9b", 0.0132, 0.702, 0.8756]], "relaxed_in": "r²SCAN+rVV10", "starting_structure": "a calculated one, made by putting other elements into a structure from the Materials Project or the Crystallography Open Database and relaxing it with the learned potential PET-OMat"}, "values": {"mean_charges_e": {"K": 0.85, "Na": 0.88, "Gd": 2.01, "Br": -0.77}, "mean_basin_volumes_Å3": {"K": 21.9, "Na": 9.9, "Gd": 17.0, "Br": 43.2}}, "ground_state": {"method": "r²SCAN+rVV10", "program": "our DFT code", "energy_above_hull_meV_per_atom": 33, "magnetic_order": "ferromagnetic", "kind_of_order_is_decided_in_this_method": false}, "notes_on_the_results": {"notes": ["The remaining notes are on the crystal's structure and ground state.", "The magnetic order is undecided, since the lowest states are too close to rank with confidence. The spins lie 7.5 Å or more apart and hardly couple, so they would be paramagnetic at all but the lowest temperatures.", "The gap depends on the order: in r²SCAN+rVV10 and on the same k-points, another state, with opposed spins and no net moment, has a gap that is 0.05 eV wider."]}, "run_times": {"this_property": ["Our DFT code, r²SCAN+rVV10 single point with Bader charges (10 atoms, 128 k-points, spin-polarised): 65 s on 16 vCPUs (Intel Xeon)."]}}